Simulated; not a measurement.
{"material": "amorphous SiO₂/largely crystalline HfO₂ with an oxide layer of 75% Ti and 25% Tb", "family": "dipole layers between amorphous silica and largely crystalline hafnia", "design": {"dopant": "Tb", "codopant": "Ti", "share": 75}, "added_cations_1e14_per_cm2": {"Tb": 1.81, "Ti": 5.44}, "method": "Learned potentials made this structure. NEP89 quenched the two films, and PET-MAD relaxed them, and then, with every mass set to 25 u, melted the middle of the stack at 5000 K, held it at 3200 K for 4.5 ps, cooled it to 1400 K in 9 ps and then to 100 K, and relaxed it. r²SCAN in our DFT code at 500 eV (PAW, Γ point, dipole correction) then relaxed it for up to 12 steps, towards 0.12 eV/Å. Atoms tagged 0 stayed where the potentials put them, and those tagged 2 moved as one body. The undoped stacks' and crystalline oxides' values were calculated beforehand in our DFT code, with the same PAW files. A threshold shift is the vacuum step of a blank, which is the same stack with a layer of HfO₂, less this stack's. The learned potential is poor for open 4f shells, so it melted Y in place of Tb, and only the DFT relaxation tells the two apart. There Tb is trivalent, with its 4f electrons held in the core, so their levels are left out of the gap.", "check_against_measurements": "This method missed its check: for six elements, differences between mean shifts were 0.32 V off, where 0.25 was allowed and predicting no change gives 0.44. That supports a large change's direction, and not its size. The other quantities are unchecked. No measured shift was compared for Tb. Measured with Ti alone, in other stacks: about +0.25 V for 1 nm of its oxide (Maeng et al., Applied Physics Letters 96, 082905, 2010).", "limits": "There is no silicon channel, gate metal or fixed charge, and the layer was put at the interface by hand. The potentials have no explicit long-range electrostatics. PET-MAD's energies favour large dipoles more than r²SCAN's do, so it probably exaggerates differences between layers. The slab's free faces can set its gap. The melt's height is fixed by an assumed volume for each oxide, which the added thickness mostly repeats.", "note": "This is one small glass. Its step scatters from glass to glass by 0.6 to 1.2 V, depending on the layer, so only the mean of many is a prediction. A state's shares are as our DFT code divides it among the atoms, and another division would give other shares.", "caution": "Some of these results are doubtful; see the notes after them.", "zero_of_the_shifts": "The blank only adds HfO₂ to HfO₂, which should shift nothing, yet its vacuum step lies 0.26 ± 0.05 V from that of the stack with no layer, for an unknown cause. So the zero of these shifts is unsure by about that much, and those from the blank were mostly more negative than the measured ones. This layer's mean shift is negative from the blank and positive from the stack with no layer, so the calculation doesn't show which way it moves a threshold.", "threshold_shift_of_all_cells_V": {"mean": -0.127, "standard_error": 0.06, "cells": 128, "mean_from_the_stack_with_no_layer": 0.138}, "r2SCAN": {"vacuum_step_hafnia_less_silica_eV": -2.414, "slab_gap_eV": 3.209, "highest_filled_state_shares": {"Si": 0.03, "O": 0.94, "Hf": 0.01, "Ti": 0.02, "Tb": 0.01}, "lowest_empty_state_shares": {"Si": 0.01, "O": 0.2, "Hf": 0.07, "Ti": 0.72, "Tb": 0.0}, "threshold_shift_V": 1.148, "largest_force_left_eV_per_angstrom": 0.096, "dopants": {"Tb": {"effective_coordination_number": 5.7, "oxygen_bond_angstrom": 2.312, "share_of_its_oxygens_on_Si": 0.27, "share_of_its_oxygens_on_Hf": 0.73}, "Ti": {"effective_coordination_number": 4.26, "oxygen_bond_angstrom": 1.872, "share_of_its_oxygens_on_Si": 0.38, "share_of_its_oxygens_on_Hf": 0.66}}, "Si_O_Si_bridges": 40, "oxygens_on_one_Si": 16, "O_O_bonds": 0}, "structure_from_the_learned_potentials": {"cell_angstrom": [10.5, 10.5, 29.0], "elements": "Si O Si O O O O O O Si O O Si O O O Si O O O Si O O O Si O O O O O Si O Si Si Si Si Si Si O O O O O Si Si O O O Si O O Si O Si Si O O Si O Si O O O O Si O O O O O Si O O O O Hf O O O O Hf O O Hf O Hf Hf O O O O O Hf O Hf O Hf O Hf Hf Hf O Hf O Hf O Hf O Hf O O Hf O O Hf O Hf O O O O O O Hf Hf Hf Hf O O O O Hf O O O O O O O O O Hf O O Ti Ti O O O Tb O Ti Ti Ti O O O O O O O O O Ti O Tb O", "tags": "11010110011110111000000011111010111100011100100100101001100110111001000112222112122212121111211211121212221122211211221112111221122222221111221211111111111111111111111", "positions_angstrom": [[8.299, 3.325, 11.511], [7.675, 2.651, 12.831], [9.562, 9.841, 6.538], [0.23, 8.506, 11.639], [8.583, 8.67, 5.93], [1.575, 2.831, 12.395], [8.065, 1.485, 14.956], [3.155, 3.699, 8.093], [9.185, 4.072, 5.833], [0.81, 5.478, 16.994], [1.237, 1.187, 14.363], [3.767, 10.202, 10.075], [7.957, 8.331, 9.693], [2.905, 9.26, 7.826], [2.4, 7.872, 10.293], [5.748, 3.536, 9.864], [2.56, 9.29, 9.462], [1.441, 1.63, 7.529], [7.373, 2.01, 6.012], [2.531, 6.176, 7.543], [7.741, 3.559, 6.464], [5.068, 5.57, 7.823], [2.299, 7.861, 5.602], [6.284, 1.317, 8.284], [1.367, 1.255, 12.745], [1.224, 2.99, 9.794], [9.024, 9.557, 10.001], [9.865, 3.543, 11.459], [5.565, 8.036, 13.219], [8.574, 0.166, 7.555], [2.317, 6.936, 14.938], [7.752, 3.458, 8.12], [3.907, 0.842, 11.221], [6.847, 2.607, 9.155], [4.387, 3.797, 10.71], [6.835, 8.531, 12.351], [7.122, 0.737, 7.028], [2.515, 6.272, 5.925], [0.587, 4.054, 7.548], [0.114, 0.586, 11.881], [3.676, 2.331, 10.596], [3.758, 5.138, 9.991], [2.121, 0.061, 5.624], [1.067, 1.28, 5.96], [8.661, 6.25, 11.609], [4.037, 5.784, 5.448], [10.129, 0.573, 5.625], [1.125, 10.055, 9.681], [3.575, 5.255, 8.377], [0.416, 9.106, 7.05], [7.786, 4.889, 11.479], [7.108, 8.424, 6.629], [7.89, 2.274, 10.339], [5.492, 5.781, 6.262], [1.964, 9.177, 6.5], [6.698, 8.535, 10.726], [9.882, 8.97, 15.568], [1.657, 3.068, 8.265], [7.347, 8.009, 8.188], [0.93, 3.722, 11.208], [8.707, 6.953, 10.152], [6.373, 9.893, 6.469], [8.911, 4.836, 14.587], [10.06, 6.221, 12.401], [10.456, 9.846, 10.792], [0.985, 2.749, 5.251], [1.237, 5.369, 5.377], [5.377, 0.859, 11.917], [6.233, 7.219, 5.996], [6.572, 4.59, 5.936], [0.334, 4.105, 5.948], [7.883, 7.272, 12.681], [4.852, 8.403, 16.241], [2.256, 8.115, 21.929], [0.493, 3.181, 23.744], [4.005, 7.001, 22.216], [5.75, 5.594, 21.73], [9.728, 9.163, 18.307], [7.362, 9.396, 19.612], [7.509, 0.374, 23.681], [8.997, 0.039, 19.629], [4.001, 3.185, 23.742], [0.499, 0.372, 23.687], [3.998, 1.75, 22.217], [8.911, 1.329, 17.972], [0.505, 6.998, 22.222], [9.513, 5.512, 19.615], [7.496, 3.184, 23.74], [7.512, 1.466, 20.106], [3.366, 0.541, 16.21], [5.586, 2.598, 14.269], [2.156, 9.279, 18.578], [9.247, 4.334, 23.317], [7.517, 9.905, 12.863], [5.472, 5.508, 19.619], [2.243, 0.338, 21.732], [0.79, 9.241, 16.996], [0.838, 4.186, 19.552], [8.876, 0.225, 16.131], [2.246, 4.333, 23.317], [3.735, 7.824, 17.947], [5.748, 2.866, 21.922], [7.503, 3.576, 14.766], [3.997, 5.625, 23.683], [0.494, 1.748, 22.215], [4.011, 8.433, 23.744], [5.283, 10.412, 16.457], [2.144, 1.978, 18.101], [5.75, 4.335, 23.311], [7.504, 8.434, 23.742], [5.755, 8.118, 21.921], [5.638, 7.048, 14.917], [0.414, 1.212, 19.957], [9.248, 5.594, 21.736], [0.173, 2.616, 18.305], [5.974, 5.044, 14.599], [9.258, 9.586, 23.313], [9.258, 8.116, 21.929], [3.092, 3.185, 15.168], [4.07, 1.291, 20.132], [7.297, 9.763, 16.788], [0.509, 8.43, 23.749], [7.456, 7.173, 15.713], [5.817, 0.29, 19.624], [2.356, 0.579, 19.471], [7.5, 1.75, 22.211], [5.757, 9.583, 23.312], [7.65, 6.45, 19.788], [8.992, 3.66, 18.975], [5.752, 0.341, 21.73], [7.496, 5.626, 23.689], [7.504, 7.001, 22.216], [4.001, 0.374, 23.686], [2.246, 2.862, 21.932], [9.253, 0.34, 21.726], [2.241, 5.59, 21.734], [3.728, 4.448, 19.696], [5.491, 6.68, 17.991], [6.312, 3.822, 19.264], [4.421, 4.16, 12.297], [0.499, 5.623, 23.694], [2.256, 9.583, 23.318], [4.732, 9.513, 18.51], [9.247, 2.868, 21.924], [7.351, 2.759, 18.307], [1.348, 7.052, 11.68], [0.684, 3.868, 16.819], [3.703, 6.117, 14.993], [0.463, 0.691, 16.767], [9.36, 6.863, 14.497], [2.753, 0.517, 12.319], [6.556, 0.954, 13.314], [2.183, 1.808, 15.875], [4.472, 3.954, 14.117], [1.471, 5.24, 11.204], [0.964, 6.103, 15.468], [0.562, 6.686, 20.173], [3.795, 6.979, 19.951], [1.959, 7.35, 13.429], [5.996, 1.318, 17.896], [7.385, 3.532, 16.75], [9.943, 6.141, 17.648], [5.666, 0.08, 14.581], [2.241, 5.402, 19.761], [2.129, 6.05, 17.869], [7.569, 7.826, 17.836], [2.31, 8.102, 16.136]]}, "structure_after_r2SCAN": {"cell_angstrom": [10.5, 10.5, 29.0], "elements": "Si O Si O O O O O O Si O O Si O O O Si O O O Si O O O Si O O O O O Si O Si Si Si Si Si Si O O O O O Si Si O O O Si O O Si O Si Si O O Si O Si O O O O Si O O O O O Si O O O O Hf O O O O Hf O O Hf O Hf Hf O O O O O Hf O Hf O Hf O Hf Hf Hf O Hf O Hf O Hf O Hf O O Hf O O Hf O Hf O O O O O O Hf Hf Hf Hf O O O O Hf O O O O O O O O O Hf O O Ti Ti O O O Tb O Ti Ti Ti O O O O O O O O O Ti O Tb O", "tags": "11010110011110111000000011111010111100011100100100101001100110111001000112222112122212121111211211121212221122211211221112111221122222221111221211111111111111111111111", "positions_angstrom": [[8.305, 3.178, 11.48], [7.623, 2.486, 12.763], [9.562, 9.841, 6.538], [0.188, 8.411, 11.623], [8.583, 8.67, 5.93], [1.596, 2.736, 12.403], [7.907, 1.23, 14.86], [3.155, 3.699, 8.093], [9.185, 4.072, 5.833], [0.619, 5.105, 16.826], [1.165, 1.014, 14.312], [3.745, 10.1, 10.062], [7.934, 8.281, 9.682], [2.905, 9.26, 7.826], [2.363, 7.777, 10.237], [5.761, 3.483, 9.89], [2.529, 9.218, 9.441], [1.441, 1.63, 7.529], [7.373, 2.01, 6.012], [2.531, 6.176, 7.543], [7.741, 3.559, 6.464], [5.068, 5.57, 7.823], [2.299, 7.861, 5.602], [6.284, 1.317, 8.284], [1.361, 1.152, 12.709], [1.209, 2.937, 9.789], [8.993, 9.496, 10.011], [9.871, 3.39, 11.527], [5.454, 7.818, 13.11], [8.574, 0.166, 7.555], [2.191, 6.622, 14.844], [7.752, 3.458, 8.12], [3.895, 0.766, 11.164], [6.859, 2.585, 9.144], [4.37, 3.73, 10.679], [6.751, 8.343, 12.302], [7.122, 0.737, 7.028], [2.515, 6.272, 5.925], [0.587, 4.054, 7.548], [0.101, 0.505, 11.856], [3.668, 2.255, 10.541], [3.77, 5.103, 9.991], [2.121, 0.061, 5.624], [1.067, 1.28, 5.96], [8.608, 6.116, 11.483], [4.037, 5.784, 5.448], [10.129, 0.573, 5.625], [1.1, 9.976, 9.674], [3.575, 5.255, 8.377], [0.416, 9.106, 7.05], [7.782, 4.731, 11.369], [7.108, 8.424, 6.629], [7.924, 2.169, 10.276], [5.492, 5.781, 6.262], [1.964, 9.177, 6.5], [6.652, 8.439, 10.688], [9.777, 8.676, 15.433], [1.657, 3.068, 8.265], [7.347, 8.009, 8.188], [0.921, 3.62, 11.222], [8.668, 6.87, 10.065], [6.373, 9.893, 6.469], [8.826, 4.592, 14.528], [10.001, 6.088, 12.277], [10.432, 9.759, 10.781], [0.985, 2.749, 5.251], [1.237, 5.369, 5.377], [5.387, 0.735, 11.806], [6.233, 7.219, 5.996], [6.572, 4.59, 5.936], [0.334, 4.105, 5.948], [7.787, 7.07, 12.58], [4.697, 8.093, 16.096], [2.082, 7.679, 21.77], [0.319, 2.746, 23.585], [3.831, 6.566, 22.057], [5.576, 5.159, 21.571], [9.588, 8.808, 18.147], [7.199, 9.025, 19.423], [7.335, -0.061, 23.522], [8.83, -0.342, 19.466], [3.827, 2.75, 23.583], [0.325, -0.063, 23.528], [3.824, 1.315, 22.058], [8.713, 0.955, 17.824], [0.331, 6.563, 22.063], [9.332, 5.108, 19.461], [7.322, 2.749, 23.581], [7.344, 1.077, 19.961], [3.179, 0.175, 16.166], [5.492, 2.374, 14.155], [1.979, 8.929, 18.463], [9.073, 3.898, 23.158], [7.441, 9.681, 12.897], [5.322, 5.155, 19.445], [2.069, -0.098, 21.573], [0.667, 8.965, 16.85], [0.66, 3.79, 19.405], [8.707, -0.092, 15.973], [2.073, 3.898, 23.158], [3.592, 7.48, 17.813], [5.574, 2.43, 21.763], [7.408, 3.358, 14.679], [3.823, 5.19, 23.524], [0.321, 1.312, 22.056], [3.837, 7.998, 23.585], [5.119, 10.087, 16.29], [1.986, 1.653, 18.002], [5.576, 3.9, 23.152], [7.33, 7.998, 23.583], [5.581, 7.682, 21.762], [5.512, 6.781, 14.774], [0.239, 0.823, 19.81], [9.074, 5.158, 21.578], [-0.01, 2.228, 18.147], [5.877, 4.784, 14.561], [9.084, 9.151, 23.154], [9.084, 7.68, 21.77], [3.054, 2.909, 15.198], [3.905, 0.912, 19.989], [7.142, 9.431, 16.613], [0.335, 7.995, 23.59], [7.332, 6.923, 15.527], [5.65, -0.086, 19.465], [2.193, 0.215, 19.332], [7.326, 1.314, 22.052], [5.584, 9.148, 23.153], [7.476, 6.068, 19.67], [8.828, 3.249, 18.872], [5.578, -0.094, 21.571], [7.322, 5.191, 23.53], [7.33, 6.566, 22.058], [3.827, -0.061, 23.527], [2.072, 2.426, 21.773], [9.079, -0.095, 21.567], [2.067, 5.154, 21.575], [3.58, 4.083, 19.494], [5.352, 6.338, 17.823], [6.149, 3.453, 19.152], [4.366, 4.049, 12.276], [0.325, 5.187, 23.535], [2.082, 9.148, 23.159], [4.545, 9.154, 18.394], [9.073, 2.433, 21.765], [7.17, 2.39, 18.174], [1.314, 6.954, 11.604], [0.489, 3.49, 16.662], [3.58, 5.81, 14.887], [0.283, 0.403, 16.668], [9.28, 6.638, 14.355], [2.764, 0.446, 12.293], [6.488, 0.765, 13.252], [2.093, 1.554, 15.84], [4.37, 3.721, 14.074], [1.468, 5.136, 11.198], [0.844, 5.755, 15.321], [0.378, 6.281, 20.019], [3.645, 6.592, 19.803], [1.868, 7.175, 13.382], [5.825, 0.968, 17.75], [7.248, 3.233, 16.659], [9.742, 5.747, 17.488], [5.469, -0.114, 14.446], [2.072, 4.989, 19.582], [1.93, 5.631, 17.722], [7.488, 7.469, 17.666], [2.17, 7.749, 16.071]]}, "notes_on_the_results": {"known_limit": "Where our DFT code holds a lanthanide's 4f shell in the core, it uses pslibrary's PAW files with an added f projector. That projector was set by agreement with VASP, so a repeat in VASP isn't wholly independent. "}, "run_times": ["melt and quench of 2 cells with the learned potential PET-MAD, 64 runs (167 atoms): 2,082 to 5,155 s each on 4 vCPUs (AMD EPYC, Intel Xeon).", "r²SCAN relaxation in our DFT code, 128 runs (167 atoms): 120 to 1,335 s each on 16 vCPUs (AMD EPYC, Intel Xeon).", "HSE06 single point in our DFT code, 4 runs (167 atoms): 457 to 1,070 s each on 16 vCPUs (AMD EPYC, Intel Xeon)."]}